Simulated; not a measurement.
{"formula": "Ba5(BO3)3Br", "space_group": "C222_1", "property": "electronic permittivity and Born charges", "method": {"name": "HSE06 perturbation theory, with the ions held, on the structure from r²SCAN", "program": "dft", "known_error": "In our tests of HSE06 on 19 crystals without moments, the electronic permittivity was typically 2% from the measured one, and at worst 35% too low."}, "notes": ["The indices and the reflectance, at normal incidence, hold well below the gap and above the vibrations, and the polarisability is by Clausius and Mossotti's relation. A single permittivity is a mean over directions, and the single index and the reflectance follow from the mean electronic permittivity. The principal indices are listed lowest first, and the birefringence is their spread.", "Tensors have x along a and y in the plane of a and b, and a Born tensor is that of the atom at its site's listed position, with a row for each direction of the field. An element's sites are numbered in the structure's order.", "The structure's stability wasn't tested in HSE06.", "The remaining notes are on the crystal's structure and ground state.", "The gap in r²SCAN is typically 20 to 30% too narrow, by our tests."], "values": {"electronic_permittivity": 3.05, "refractive_index": 1.75, "principal_refractive_indices": [1.74, 1.741, 1.757], "birefringence": 0.017, "reflectance_below_the_gap": 0.074, "electronic_polarisability_Å3_per_formula_unit": 30.6, "electronic_permittivity_tensor": [[3.09, 0, 0], [0, 3.03, 0], [0, 0, 3.03]], "born_charges_e": [{"site": "Ba1", "mean": 2.71, "tensor": [[2.83, 0, 0], [0, 2.75, 0.25], [0, 0.26, 2.54]]}, {"site": "Ba2", "mean": 2.68, "tensor": [[2.51, 0, -0.06], [0, 2.61, 0], [-0.11, 0, 2.91]]}, {"site": "Ba3", "mean": 2.67, "tensor": [[2.56, 0, -0.32], [0, 2.49, 0], [-0.37, 0, 2.97]]}, {"site": "Ba4", "mean": 2.61, "tensor": [[2.79, 0.06, 0.08], [0.07, 2.53, -0.05], [0.13, -0.01, 2.52]]}, {"site": "B1", "mean": 1.91, "tensor": [[2.55, 0, 0], [0, 0.53, 0.19], [0, 0.02, 2.64]]}, {"site": "B2", "mean": 2.04, "tensor": [[2.51, -0.29, -0.68], [-0.3, 2.61, -0.9], [-0.74, -0.91, 0.99]]}, {"site": "O1", "mean": -2.04, "tensor": [[-2.8, 0, 0], [0, -1.55, -0.05], [0, -0.02, -1.78]]}, {"site": "O2", "mean": -2.06, "tensor": [[-1.98, -0.25, 0.4], [-0.29, -2.08, 0.44], [0.39, 0.36, -2.11]]}, {"site": "O3", "mean": -2.02, "tensor": [[-2.06, 0.4, -0.03], [0.47, -2.47, 0.51], [-0.03, 0.49, -1.55]]}, {"site": "O4", "mean": -1.98, "tensor": [[-2.55, 0.25, -0.42], [0.24, -2.04, -0.08], [-0.44, -0.1, -1.37]]}, {"site": "O5", "mean": -1.95, "tensor": [[-1.99, 0.13, 0.36], [0.15, -1.45, -0.07], [0.32, -0.01, -2.4]]}, {"site": "Br", "mean": -1.19, "tensor": [[-1.12, 0, -0.15], [0, -1.02, 0], [-0.15, 0, -1.44]]}]}, "structure": {"cell": {"a": 10.537, "b": 14.842, "c": 8.071}, "sites": [["Ba", "4a", 0.2417, 0, 0], ["Ba", "4b", 0, 0.3599, 0.25], ["Ba", "4b", 0, 0.6385, 0.25], ["Ba", "8c", 0.1394, 0.1314, 0.4334], ["B", "4a", 0.6236, 0, 0], ["B", "8c", 0.192, 0.2091, 0.0299], ["O", "4a", 0.4913, 0, 0], ["O", "8c", 0.1201, 0.1489, 0.1198], ["O", "8c", 0.1402, 0.2914, 0.9861], ["O", "8c", 0.1829, 0.3124, 0.4878], ["O", "8c", 0.186, 0.4995, 0.8494], ["Br", "4b", 0, 0.9433, 0.25]], "relaxed_in": "r²SCAN", "starting_structure": "a calculated one from the Materials Project"}, "ground_state": {"method": "r²SCAN", "program": "dft", "energy_above_hull_meV_per_atom": 0, "magnetic_order": "none"}, "run_times": {"this_property": ["HSE06 single point (36 atoms, 6 k-points): 31 s on 16 vCPUs (AMD EPYC).", "HSE06 DFPT permittivity and Born charges with their ground state (36 atoms, 6 k-points, further k-points of its own for the field's response): 95 s on 32 vCPUs (Intel Xeon).", "Together these used 59 vCPU-minutes."]}}